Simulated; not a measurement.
{"material": "Fm-3m Cu(100) on I4/mcm Ir₃Si(001)", "family": "joints between two conductors", "design": {"substrate": "Ir3Si", "film": "Cu", "fit": 1}, "method": "One abrupt interface between two stoichiometric slabs in vacuum, at 0 K, with the film strained to the substrate. Indices are on the axes of each space group's standard setting. Each crystal was relaxed beforehand in r²SCAN+rVV10 in VASP. The learned potential PET-MAD ranked its faces and endings, and with D3 chose the arrangement, and but for magnetic metals and some other magnets set the film's thinning and inner displacements and each slab's far face, which DFT holds as they are. r²SCAN+rVV10 in our DFT code (PAW, 480 eV, dipole correction) relaxed up to 6 Å on each side of the interface, and the same atoms of each slab alone, for up to three pairs of endings. The values are those of the pair with the highest work of separation less the cost of its two cuts, which is the potential's less what the bare slabs gain in DFT.", "check_against_measurements": {"summary": "The works were compared with published values for 30 pairs. The 6 pairs of solid elements, whose values rest on estimated surface energies, were 0.27 J/m² off (root mean square), but the 24 of a metal on a carbide, nitride or boride, mostly measured as liquid drops and then raised by 28% (the median by which the solid metals' calculated surface energies exceed their liquids' measured surface tensions), were 1.3 J/m² too high on average, and their differences hardly beat predicting none (1.15 against 1.26 J/m²). The work functions of 41 faces, nearly all of elements, were 0.31 eV off, and 0.11 eV too low on average. Works between other compounds, and the distance, are unchecked. About a fifth of the library was added after this comparison: most of its magnets, ordered alloys and semimetals, every crystal of over 24 atoms, and those with Pr, Nd or a noble gas.", "properties": {"work of separation": {"bar": "missed, with an error in a change of 1.18 J/m², against a bar of 0.45 and 1.44 for predicting no change", "least_change_taken_as_resolved": "1.45 J/m²"}, "contact potential": {"bar": "missed, with an error in a change of 0.41 eV, against a bar of 0.30 and 0.82 for predicting no change", "least_change_taken_as_resolved": "0.45 eV"}}}, "warnings": ["Nothing tests how far the two crystals would react in time, or whether this interface could be grown. Other faces, endings or oxygen contents can give very different values."], "substrate": {"formula": "Ir3Si", "space_group": "I4/mcm", "lattice_lengths_A": [5.228, 5.228, 7.962], "face": "(001)", "cells_in_the_ending": 1, "outer_planes_before_relaxing": "Ir₄, Ir₂Si₂ at 2.0 Å", "on_the_relaxed_bare_face": "each element's outermost atom lies at a depth of 0.0 Å for Ir and 1.9 Å for Si", "bare_work_function_eV": 5.33}, "film": {"formula": "Cu", "space_group": "Fm-3m", "lattice_lengths_A": [3.569, 3.569, 3.569], "face": "(100)", "cells_in_the_ending": 1, "outer_planes_before_relaxing": "Cu, Cu at 1.8 Å", "note": "The lattice lengths are the unstrained crystal's, and the bare levels the strained film's.", "bare_work_function_eV": 4.5}, "fit": "4 cells of Cu(100) on 1 of Ir₃Si(001), with [01-1] along [100], in 27.3 Å² and 52 atoms; the film is strained by +3.6% and +3.6% in the plane and −5.3% along its normal", "values": {"work_of_separation_J_per_m2": 4.83, "shortest_distance_across_A": 2.49, "contact_potential_eV": -0.84}, "standard_errors": {}, "definitions": {"work_of_separation_J_per_m2": "The energy to part the interface into two relaxed slabs, with the film still strained.", "shortest_distance_across_A": "The shortest distance between an atom of the substrate and one of the film.", "contact_potential_eV": "The film's work function less the substrate's, on the bare faces that join."}, "search": ["the learned potential PET-MAD, with D3's dispersion, relaxed 32 placings of 2 pairs of endings, and has a work of separation of 4.90 J/m² for this one", "Ir₃Si ends, before relaxing and in one cell of its face, in Ir₄, Ir₂Si₂ at 2.0 Å"], "other_endings": ["in the same DFT with Ir₃Si ending in Ir₂Si₂, Ir₄ at 2.0 Å, which ranks 0.65 J/m² behind: contact potential −0.37 eV and work of separation 4.18 J/m², with a bare work function of 4.86 eV for Ir₃Si and Cu–Si nearest across (its joined cell's furthest atom, of Cu, moved 0.04 Å)"], "bonding": "shortest distance across 2.49 Å (Cu–Ir, the film's atom first); contacts within 1.17 times their covalent radii and 0.7 Å of both atoms' shortest: Cu–Ir 58.5 per nm² at 2.49–3.10 Å", "structure": {"cell_A": [[5.228, 0.0, 0.0], [0.0, 5.228, 0.0], [0.0, 0.0, 35.84]], "symbols": "Ir Ir Si Si Ir Ir Ir Ir Ir Ir Si Si Ir Ir Ir Ir Ir Ir Si Si Ir Ir Ir Ir Cu Cu Cu Cu Cu Cu Cu Cu Cu Cu Cu Cu Cu Cu Cu Cu Cu Cu Cu Cu Cu Cu Cu Cu Cu Cu Cu Cu", "substrate_atoms": 24, "positions_from_the_learned_potential_A": [[2.62, 2.61, 7.03], [5.23, 5.22, 7.03], [2.62, 5.23, 7.0], [0.0, 2.61, 7.0], [4.25, 1.63, 9.01], [0.98, 3.59, 9.01], [3.59, 4.24, 9.01], [1.63, 0.98, 9.01], [0.0, 0.0, 10.98], [2.61, 2.61, 10.98], [5.23, 2.61, 10.98], [2.61, 5.23, 10.98], [1.64, 4.26, 12.97], [3.58, 0.97, 12.97], [0.97, 1.64, 12.98], [4.26, 3.59, 12.97], [2.62, 2.62, 14.95], [5.23, 5.22, 14.95], [2.62, 5.22, 14.96], [0.0, 2.62, 14.96], [4.24, 1.62, 16.9], [0.99, 3.6, 16.9], [3.61, 4.24, 16.91], [1.63, 0.99, 16.9], [2.62, 2.61, 28.84], [3.92, 1.3, 27.22], [2.62, 2.61, 25.52], [3.93, 1.3, 23.87], [2.62, 2.61, 22.22], [3.93, 1.3, 20.56], [2.62, 2.61, 18.79], [0.0, 2.61, 28.84], [1.31, 1.3, 27.22], [0.0, 2.61, 25.52], [1.31, 1.3, 23.87], [0.01, 2.61, 22.21], [1.31, 1.3, 20.56], [0.0, 2.61, 18.98], [2.62, 5.22, 28.84], [3.92, 3.92, 27.22], [2.62, 5.22, 25.52], [3.93, 3.92, 23.87], [2.62, 5.22, 22.22], [3.93, 3.92, 20.56], [2.62, 0.0, 18.98], [0.0, 5.22, 28.84], [1.31, 3.92, 27.22], [0.0, 5.22, 25.52], [1.31, 3.92, 23.87], [0.0, 5.22, 22.22], [1.31, 3.92, 20.56], [0.0, 5.22, 18.78]], "relaxed_positions_A": [[2.62, 2.61, 7.03], [5.23, 5.22, 7.03], [2.62, 5.23, 7.0], [0.0, 2.61, 7.0], [4.25, 1.63, 9.01], [0.98, 3.59, 9.01], [3.59, 4.24, 9.01], [1.63, 0.98, 9.01], [0.0, 0.0, 10.98], [2.61, 2.61, 10.98], [5.23, 2.61, 10.98], [2.61, 5.23, 10.98], [1.65, 4.26, 12.97], [3.58, 0.96, 12.97], [0.97, 1.65, 12.97], [4.26, 3.58, 12.97], [2.62, 2.61, 14.94], [5.23, 5.23, 14.94], [2.62, 5.22, 14.96], [0.0, 2.61, 14.96], [4.25, 1.63, 16.89], [0.99, 3.6, 16.89], [3.6, 4.24, 16.89], [1.63, 0.98, 16.89], [2.62, 2.61, 28.93], [3.92, 1.3, 27.3], [2.62, 2.61, 25.61], [3.92, 1.3, 23.95], [2.62, 2.61, 22.27], [3.93, 1.31, 20.57], [2.62, 2.61, 18.79], [0.0, 2.61, 28.93], [1.31, 1.3, 27.3], [0.0, 2.61, 25.61], [1.31, 1.3, 23.95], [0.0, 2.61, 22.25], [1.31, 1.3, 20.57], [0.0, 2.61, 18.96], [2.62, 5.22, 28.93], [3.92, 3.92, 27.3], [2.62, 5.23, 25.61], [3.92, 3.92, 23.95], [2.62, 5.23, 22.25], [3.92, 3.92, 20.57], [2.62, -0.0, 18.96], [0.0, 5.22, 28.93], [1.31, 3.92, 27.3], [0.0, 5.23, 25.61], [1.31, 3.92, 23.95], [0.0, 5.23, 22.27], [1.31, 3.92, 20.57], [0.0, 5.23, 18.79]], "largest_force_eV_per_A": 0.012}, "run_times": ["structure search with the learned potential PET-MAD and D3 (52 atoms): 141 s on 16 vCPUs (AMD EPYC).", "r²SCAN+rVV10 relaxation of a slab in our DFT code, 5 runs (24 to 52 atoms): 60 to 479 s each on 16 vCPUs (Intel Xeon).", "r²SCAN+rVV10 single point of a slab in our DFT code, 5 runs (24 to 52 atoms): 25 to 105 s each on 16 vCPUs (AMD EPYC, Intel Xeon)."]}